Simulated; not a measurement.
{"formula": "In3AlSb4", "space_group": "P-43m", "property": "lattice thermal conductivity", "of": {"temperature_K": 300}, "method": {"name": "the phonons' Boltzmann equation with three-phonon, four-phonon and isotope scattering, and wave-like tunnelling between branches, on forces from r²SCAN+rVV10", "program": "The DFT code, phono3py 4.13 and FourPhonon 1.3, with our own scripts for the force constants", "known_error": "In our test of r²SCAN near 300 K on 44 crystals that are bonded in three dimensions, it lay typically 13% above single crystals' measured values and 50% above polycrystals', and one in ten was off by a factor of 2."}, "notes": ["The conductivity is the ordered model's. Scattering by disorder is left out, so the disordered alloy's may be several times lower, above all where it mixes unlike masses.", "The conductivity is a mean over directions, for the perfect lattice as it is at 0 K, whether or not that survives to this temperature.", "The force constants were fitted to the forces in 78 randomly displaced supercells, with Born charges found by perturbation theory with r²SCAN.", "The strongest bonds set the cubic forces' share, which says little of a loosely held atom.", "The carriers' medians are weighted by the heat that each mode carries, and that of the free path needn't be the product of the other two. These medians follow whichever modes still carry the heat, so more scattering can raise them.", "Branches are counted from the lowest at each wavevector.", "The phonons' mesh has 1,331 wavevectors, and a listed mode's share of the heat is that of all its equivalent wavevectors together. The modes nearest Γ also stand for the longer waves that the mesh misses, so their shares, and those of the lowest frequencies, depend on the mesh. The four-phonon rates are sampled at random, so the lifetime and share of a mode that is scattered mostly that way can be far off.", "Tunnelling between branches is in the conductivity, and is left out of the shares of the heat and of the medians. Tunnelling isn't calculated again for any figure in grains, with one isotope or without four-phonon scattering.", "The grains' walls are taken to scatter every phonon.", "Wavevectors q are in the reciprocal axes of the conventional cell.", "The values leave out spin–orbit coupling.", "The remaining notes are on the crystal's structure and ground state.", "Without spin–orbit coupling, a narrow gap in r²SCAN+rVV10 of a compound of Sb, Te, Hg or Tl can be too wide as well as too narrow.", "With spin–orbit coupling a gap in r²SCAN+rVV10 is usually too narrow, so it needn't be nearer the real one than the gap without."], "structure": {"cell": {"a": 6.427}, "sites": [["In", "3c", 0, 0.5, 0.5], ["Al", "1a", 0, 0, 0], ["Sb", "4e", 0.2415, 0.2415, 0.2415]], "relaxed_in": "r²SCAN+rVV10", "starting_structure": "an ordered model of a disordered alloy, made by putting other elements into a structure from the Materials Project or the Crystallography Open Database and relaxing it with the learned potential PET-OMat"}, "values": {"conductivity_W_per_m_K": 12, "isotopically_pure_conductivity_W_per_m_K": 12, "conductivity_in_100_nm_grains_W_per_m_K": 4.6, "lattice_thermal_diffusivity_mm2_per_s": 10, "isochoric_heat_capacity_MJ_per_m3_K": 1.19, "heat_carriers": {"median_free_path_nm": 240, "median_speed_km_per_s": 1.9, "median_lifetime_ps": 130, "percent_of_heat_capacity_that_carries_half_the_heat": 1.2}, "frequency_below_which_heat_is_carried_cm-1": {"50%": 31, "90%": 64}, "percent_of_heat_by_frequency_cm-1": {"0 to 20": 25, "20 to 30": 21, "30 to 40": 25, "40 to 50": 11, "50 to 60": 7, "60 to 70": 4, "70 to 80": 1, "80 to 90": 2, "90 to 100": 1, "over 100": 4}, "percent_of_heat_by_branch": {"1": 27, "2": 30, "3": 20, "4": 2, "5": 2, "6": 4, "7 to 24": 15}, "modes_that_carry_the_most_heat": [{"branch": 3, "at": "q = (1/11, 0, 0)", "equivalent_wavevectors": 6, "frequency_cm-1": 17, "speed_km_per_s": 3.6, "lifetime_ps": 440, "percent_of_heat": 6.2}, {"branch": 3, "at": "q = (1/11, 1/11, 0)", "equivalent_wavevectors": 12, "frequency_cm-1": 26, "speed_km_per_s": 3.8, "lifetime_ps": 220, "percent_of_heat": 5.7}, {"branch": 2, "at": "q = (1/11, 1/11, 0)", "equivalent_wavevectors": 12, "frequency_cm-1": 16, "speed_km_per_s": 2.3, "lifetime_ps": 410, "percent_of_heat": 4.1}, {"branch": 1, "at": "q = (1/11, 0, 0)", "equivalent_wavevectors": 6, "frequency_cm-1": 11, "speed_km_per_s": 2.3, "lifetime_ps": 620, "percent_of_heat": 3.4}, {"branch": 2, "at": "q = (1/11, 0, 0)", "equivalent_wavevectors": 6, "frequency_cm-1": 11, "speed_km_per_s": 2.3, "lifetime_ps": 620, "percent_of_heat": 3.4}, {"branch": 1, "at": "q = (2/11, 1/11, 0)", "equivalent_wavevectors": 24, "frequency_cm-1": 19, "speed_km_per_s": 2.0, "lifetime_ps": 230, "percent_of_heat": 2.8}, {"branch": 1, "at": "q = (1/11, 1/11, 0)", "equivalent_wavevectors": 12, "frequency_cm-1": 11, "speed_km_per_s": 1.6, "lifetime_ps": 520, "percent_of_heat": 2.6}, {"branch": 2, "at": "q = (3/11, 2/11, 1/11)", "equivalent_wavevectors": 48, "frequency_cm-1": 34, "speed_km_per_s": 1.9, "lifetime_ps": 120, "percent_of_heat": 2.4}], "heat_capacity_weighted_anharmonic_linewidth_percent_of_frequency": 0.75, "cubic_forces_at_classical_thermal_displacements_percent_of_harmonic": 18, "four_phonon_percent_of_heat_carrying_phonons_scattering": 20, "tunnelling_percent_of_conductivity": 1}, "ground_state": {"method": "r²SCAN+rVV10", "program": "dft", "energy_above_hull_meV_per_atom": 6, "magnetic_order": "none"}, "notes_on_the_results": {"notes": ["The conductivity would be 29% higher without four-phonon scattering, and 1% lower in the relaxation-time approximation.", "Our own correction for the longest sound waves, which phono3py's mesh samples poorly, gives 11% of the conductivity.", "A separate calculation of its harmonic spectrum, by frozen waves, found no imaginary mode at its own wavevectors.", "The remaining notes are on the crystal's structure and ground state.", "Another structure of this formula, one built by analogy with a form of In₃GaSb₄, in space group I-42m, lies 5 meV per atom below the crystal."]}, "run_times": {"this_property": ["Drawing of randomly displaced supercells: 1 s on 4 vCPUs (Intel Xeon).", "r²SCAN+rVV10 single point, 58 runs: from 6 s (24 atoms, 12 k-points) to 36 s (24 atoms, 18 k-points) on 16 vCPUs, summing to 12 min.", "r²SCAN+rVV10 single point, 24 runs: from 16 s to 43 s (both of those: 24 atoms, 2×2×2 k-mesh) on 4 vCPUs, summing to 12 min.", "r²SCAN DFPT permittivity and Born charges with their ground state (8 atoms, 128 k-points, 128-point k-mesh for the density and further k-points of its own for the field's response): 32 s on 16 vCPUs (AMD EPYC).", "phono3py and FourPhonon, phonon Boltzmann transport with three-phonon scattering and randomly sampled four-phonon processes, after a fit of force constants to given forces (8 atoms, 1,331 three-phonon q-points): 82 s on 16 vCPUs (AMD EPYC).", "Together these used 4.6 vCPU-hours."]}}